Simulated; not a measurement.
{"formula": "V8Mo", "space_group": "I4/mmm", "property": "orbital make-up of the electronic states", "method": {"name": "r²SCAN, with Löwdin's projections of the states", "program": "our DFT code", "known_error": "In our tests on 61 crystals, our DFT code and VASP agreed within 0.05 eV on a centre and 1 point on a share nine times in ten, but another choice of orbitals often changes a share by 10 to 60% of itself, and typically moves a centre by 0.1 eV, or by 0.3 for an early metal's d and 0.7 for a metal's p."}, "notes": ["Our DFT code projects the states on free atoms' orbitals, made orthogonal by Löwdin's method, and our own script averages over energy, so counts and shares are approximate.", "A shell's centre is the mean energy of the middle 80% of its filled states, over all its element's atoms, and its marks are the means around their 10% and 90% points. Its count includes its share of the bonds, so a formally empty shell has one too.", "Energies are from the Fermi level, and states are counted down to −17 eV. A shell may have gaps between its marks, so its centre is a mean and needn't be a level. Weight in a distant band can pull a mark far out, and the centre too.", "Densities of states are of both spins, and are converged to about 5%, except beside narrow peaks and in dips. Those at the Fermi level are averaged over about 0.1 eV, so beside a steep edge they take in its tail.", "The rest of the states lies in shells that aren't named, such as most elements' outer s, or in no orbital, as between the atoms. Most metals' empty p shells aren't projected on, so their neighbours' counts and shares take in part of that weight."], "caution": "The crystal's structure or ground state is in some doubt; see the notes after the results.", "structure": {"cell": {"a": 9.03, "c": 3.006}, "sites": [["V", "8h", 0.3322, 0.3322, 0], ["V", "8i", 0.3365, 0, 0], ["Mo", "2a", 0, 0, 0]], "relaxed_in": "r²SCAN", "starting_structure": "a calculated one from the Alexandria database"}, "values": {"filled_shells": {"V 3d": {"electrons_per_atom": 4.0, "centre_eV": -1.45, "lower_mark_eV": -3.0, "upper_mark_eV": -0.3}, "Mo 4d": {"electrons_per_atom": 5.5, "centre_eV": -2.2, "lower_mark_eV": -3.6, "upper_mark_eV": -0.6}}, "states_at_the_fermi_level_per_eV_per_atom": 1.32, "mean_states_per_eV_per_atom_in_ranges_from_the_fermi_level": {"−1.5 to 0 eV": 1.63, "−0.3 to 0 eV": 1.45, "0 to 0.3 eV": 1.23, "0 to 1.5 eV": 0.74}, "shares_at_the_fermi_level_percent": {"V 3d": 82, "Mo 4d": 4, "the rest": 13}, "states_at_the_fermi_level_per_eV_per_atom_of_its_element": {"V 3d": 1.22, "Mo 4d": 0.51}}, "ground_state": {"method": "r²SCAN", "program": "our DFT code", "energy_above_hull_meV_per_atom": 14, "magnetic_order": "antiferromagnetic", "kind_of_order_is_decided_in_this_method": false}, "notes_on_the_results": {"notes": ["Within 1.5 eV of the Fermi level the density of states, per eV and atom and averaged over about 0.1 eV, is highest (1.82) at −1.40 eV. It stays above half of that from −1.78 to +0.38 eV. Within 1.5 eV of the Fermi level it is lowest (0.43) at +0.75 eV.", "The remaining notes are on the crystal's structure and ground state.", "The magnetic order is undecided, since the lowest states are too close to rank with confidence. DFT often gives a metal weak moments that the real one lacks, so this one's may not be real.", "In its magnetic order, a distortion strains the crystal by up to 1.0% and shifts atoms by up to 0.01 Å, which is averaged out in the structure that is given."]}, "run_times": {"this_property": ["Our DFT code, r²SCAN single point with density of states (18 atoms, 6×6×6 k-mesh, 1,452-point k-mesh for the density of states, spin-polarised): 8.9 min on 16 vCPUs (AMD EPYC)."]}}